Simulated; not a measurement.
{"formula": "K2LiHgCl5", "space_group": "Cmc2_1", "property": "relaxed structure and formation energy", "method": {"name": "r²SCAN+rVV10", "program": "dft"}, "notes": ["A learned potential took the relaxation's first steps, and DFT finished it. No distortion of lower symmetry was looked for, except any that an order of spins or orbitals brings, so the crystal may be unstable against one.", "The values with spin–orbit coupling rest on a further run, with no atom moved. All the others leave it out.", "The hull is built from a list of measured and predicted phases of these elements, in the same method. Most of those were relaxed by a learned potential and then loosely by DFT, which in a few left the potential's cell as it was.", "A label such as K1 counts that element's sites, in the structure's order.", "The formation energy is relative to bcc K, bcc Li, solid Hg and Cl₂ molecules.", "Our list of phases has no other structure of this formula, so none was compared.", "The gap of a halide in r²SCAN+rVV10 is typically 25 to 35% too narrow, by our tests."], "values": {"formation_energy_eV_per_atom": -1.781, "energy_above_hull_meV_per_atom": 11, "cohesive_energy_eV_per_atom": 2.98, "band_gap_eV": 2.95, "gap_is_direct": false, "least_direct_gap_eV": 3.03, "density_g_per_cm3": 3.38, "volume_Å3_per_atom": 25.29, "magnetic_order": "none", "formation_energy_with_spin_orbit_eV_per_atom": -1.777, "band_gap_with_spin_orbit_eV": 2.92, "least_direct_gap_with_spin_orbit_eV": 3.0, "dimensions_of_bonding": 3, "is_polar": true, "nearest_neighbours_Å": {"Li–Cl": 2.27, "Hg–Cl": 2.53, "K–Cl": 3.04}, "neighbours": {"K1": "8 Cl at 3.06 to 3.52 Å", "K2": "8 Cl (7 at 3.04 to 3.22 and 1 at 3.76 Å) [1 more Cl at 4.29 Å]", "Li": "4 Cl (1 at 2.27, 2 at 2.38 and 1 at 2.45 Å) [LiCl₄, with angles of 99, 116 and 120°]", "Hg": "6 Cl at 2.53 to 2.82 Å [HgCl₆ octahedron, uneven bonds, angles 84 to 98°]", "Cl1": "2 Li at 2.38 Å, 1 Hg at 2.61 Å and 2 K at 3.52 and 3.76 Å", "Cl2": "2 Hg at 2.74 Å (98° apart) and 3 K (1 at 3.14 and 2 at 3.16 Å)", "Cl3": "1 Li at 2.45 Å, 2 Hg at 2.82 Å and 3 K (1 at 3.22 and 2 at 3.43 Å)", "Cl4": "1 Hg at 2.53 Å and 4 K (2 at 3.19 and 2 at 3.20 Å)", "Cl5": "1 Li at 2.27 Å and 4 K (2 at 3.04 and 2 at 3.06 Å)"}, "shortest_distances_of_other_pairs_Å": {"Li–Hg": 3.5, "K–Li": 3.87, "K–Hg": 3.93}, "lowest_mixture_of_other_formulas": [{"formula": "K4HgCl6", "space_group": "R-3c", "share_of_atoms": 0.407, "formation_energy_eV_per_atom": -1.914, "structure_is_by_analogy": true}, {"formula": "KHgCl3", "space_group": "Pnma", "share_of_atoms": 0.37, "formation_energy_eV_per_atom": -1.458, "structure_is_by_analogy": true}, {"formula": "LiCl", "space_group": "Fm-3m", "share_of_atoms": 0.222, "formation_energy_eV_per_atom": -2.126, "structure_is_from": "the Materials Project"}], "energy_above_that_mixture_meV_per_atom": 11}, "structure": {"cell": {"a": 4.137, "b": 17.414, "c": 12.636}, "sites": [["K", "4a", 0, 0.1077, 0], ["K", "4a", 0, 0.1292, 0.3755], ["Li", "4a", 0, 0.4413, 0.2504], ["Hg", "4a", 0, 0.209, 0.6668], ["Cl", "4a", 0, 0.0593, 0.6567], ["Cl", "4a", 0, 0.287, 0.0246], ["Cl", "4a", 0, 0.3091, 0.3159], ["Cl", "4a", 0, 0.3535, 0.6841], ["Cl", "4a", 0, 0.4967, 0.9084]], "relaxed_in": "r²SCAN+rVV10", "before_relaxation": {"source": "a calculated one from the Alexandria database", "space_group": "Cmc2_1", "cell": {"a": 4.218, "b": 17.783, "c": 13.339}, "sites": [["K", "4a", 0, 0.1071, 0], ["K", "4a", 0, 0.1283, 0.3739], ["Li", "4a", 0, 0.4342, 0.2542], ["Hg", "4a", 0, 0.2109, 0.6634], ["Cl", "4a", 0, 0.0639, 0.6628], ["Cl", "4a", 0, 0.2864, 0.0253], ["Cl", "4a", 0, 0.3047, 0.309], ["Cl", "4a", 0, 0.3533, 0.6806], ["Cl", "4a", 0, 0.4996, 0.9029]]}}, "notes_on_the_results": {"notes": ["Through its 4 Cl, Li shares edges with 2 Hg, and corners with 2 Li (Li–Cl–Li 120°). Through its 6 Cl, Hg shares edges with 2 Li and 2 Hg. That count leaves out K.", "No moments survive from a start with parallel spins.", "The band gap is indirect, from a point near k = (0.3, 0.97, 0.03) to Γ. The least direct gap lies at Γ. Here k is in the reciprocal axes of the conventional cell."], "on_the_method": {"known_error": "On compounds with a large volume per atom in our tests, it missed measured formation enthalpies by 0.06 eV per atom and volumes by 1.7% on average. Its competing phases and elements may have used any of our builds. Put on one zero, their energies agreed within 0.13 meV per atom in nine of ten, but about one magnetic run in fifty ended in another state."}}, "run_times": {"relaxation_and_ground_state": ["The learned potential PET-MAD, first guess at the structure, which DFT may not use (18 atoms): 7 s on 4 vCPUs (AMD EPYC).", "r²SCAN+rVV10 single point, 2 runs (18 atoms): 22 s (20 k-points) and 42 s (24 k-points, spin-polarised) on 4 vCPUs (Intel Xeon).", "r²SCAN+rVV10 single point (18 atoms, 120 k-points): 17 s on 16 vCPUs (Intel Xeon).", "r²SCAN+rVV10 relaxation (18 atoms, 24 k-points, 8 steps): 30 s on 16 vCPUs (Intel Xeon).", "r²SCAN+rVV10 single point with band energies, 3 runs (18 atoms, 24 k-points): from 14 s (bands at 17 k-points) to 19 s (bands at 25 k-points) on 16 vCPUs (Intel Xeon), summing to 52 s.", "r²SCAN+rVV10+SOC single point with band energies (18 atoms, 20 k-points, bands at 11 k-points): 24 s on 16 vCPUs (Intel Xeon).", "Together these used 38 vCPU-minutes."]}}